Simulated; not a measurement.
{"formula": "Ca2AgSb", "space_group": "Fm-3m", "property": "plasma frequency and Fermi velocity", "method": {"name": "r²SCAN+rVV10", "program": "The DFT code and BoltzTraP2 26.3.1", "known_error": "In our tests on 28 metals, its plasma frequencies missed the measured ones by 13% in the median and were mostly too high, most of all in the magnets Fe and FeSn, at 1.7 and 2.6 times the measured."}, "notes": ["BoltzTraP2 interpolated the bands from 1140 irreducible k-points. The sums over the Fermi surface are at 300 K, without spin–orbit coupling. The plasma frequency is Drude's, unscreened. All electrons are taken to have one mean free path λ, which isn't calculated. Correlations that make electrons heavier are left out."], "caution": "Some of these results are doubtful; see the notes after them.", "structure": {"cell": {"a": 7.476}, "sites": [["Ca", "8c", 0.25, 0.25, 0.25], ["Ag", "4a", 0, 0, 0], ["Sb", "4b", 0.5, 0.5, 0.5]], "relaxed_in": "r²SCAN+rVV10", "starting_structure": "a calculated one from the Alexandria database"}, "values": {"plasma_frequency_eV": 0.64, "rms_fermi_velocity_1e5_m_per_s": 4.11, "resistivity_times_mean_free_path_1e-16_ohm_m2": 608}, "ground_state": {"method": "r²SCAN+rVV10", "program": "dft", "energy_above_hull_meV_per_atom": 106, "magnetic_order": "none"}, "notes_on_the_results": {"notes": ["On their own k-mesh, these sums have 0.024 states per eV and atom at the Fermi level.", "In this method it has few carriers, whose number rests on a slight overlap of the bands, so these figures are only rough.", "The remaining notes are on the crystal's structure and ground state.", "The ground state's bands, in r²SCAN+rVV10, touch or overlap only slightly, and that functional can close a real gap."]}, "run_times": {"this_property": ["r²SCAN+rVV10 single point with band energies, 7 runs (4 atoms, 432 k-points): from 6 s (bands at 35 k-points) to 21 s (bands at 320 k-points) on 4 vCPUs (AMD EPYC), summing to 94 s.", "r²SCAN+rVV10 single point with band energies, 2 runs (4 atoms, 432 k-points): 11 s (bands at 455 k-points) and 11 s (bands at 1,140 k-points) on 16 vCPUs (AMD EPYC).", "BoltzTraP2, band interpolation and Boltzmann transport, 5 runs (4 atoms, 4 bands): from 7 s (172 irreducible k-points) to 20 s (1,140 irreducible k-points) on 4 vCPUs (Intel Xeon), summing to 63 s.", "Together these used 16 vCPU-minutes."]}}